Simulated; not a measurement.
{"formula": "Sc5CoAu4", "space_group": "P4/mmm", "property": "relaxed structure and formation energy", "method": {"name": "r²SCAN", "program": "our DFT code", "known_error": "On magnetic metals in our tests, it missed measured formation enthalpies by 0.08 eV per atom and volumes by 2% on average. Its competing phases and elements may have used any of our builds. Put on one zero, their energies agreed within 0.13 meV per atom in nine of ten, but about one magnetic run in fifty ended in another state."}, "notes": ["A learned potential took the relaxation's first steps, and DFT finished it. No distortion of lower symmetry was looked for, except any that an order of spins or orbitals brings, so the crystal may be unstable against one.", "The values with spin–orbit coupling rest on a further run, with no atom moved and the spins started along c. All the others leave it out. In our tests on six compounds, our DFT code and VASP differed by 0.01 eV per atom on average in the coupling's effect on the formation energy.", "The hull is built from a list of measured and predicted phases of these elements, in the same method. Most of those were relaxed by a learned potential and then loosely by DFT, which in a few left the potential's cell as it was.", "In our tests the cohesive energies of 22 transition metals missed by 0.4 eV per atom on average, and a compound carries its elements' errors in proportion.", "The states at the Fermi level are averaged over about 0.1 eV.", "A label such as Sc1 counts that element's sites, in the structure's order.", "The formation energy is relative to hcp Sc (ferromagnetic in r²SCAN, unlike the real metal; the moments lower that metal by about 40 meV per Sc atom), ferromagnetic fcc Co (lower in r²SCAN than its usual form) and fcc Au.", "Our list of phases has no other structure of this formula, so none was compared.", "r²SCAN puts the magnetic metals Cr, Fe and Co too low in energy beside many of their compounds, so one that has been made can seem unstable, most of all where that element is among its competing phases. In our tests, the formation energies of CoSb, Co₂P, Zr₂Co, HfCo₂, FeGe, FeSi and Cr₃Si lay about 0.1 to 0.2 eV per atom above measured ones, but those of Pt's alloys with Cr or Fe (CrPt₃, FePt, FePt₃ and Fe₃Pt) lay about as far below.", "r²SCAN can give a metal moments that are too large, or that the real one lacks, and can choose the wrong order."], "structure": {"cell": {"a": 3.326, "c": 16.881}, "sites": [["Sc", "1a", 0, 0, 0], ["Sc", "2g", 0, 0, 0.2053], ["Sc", "2g", 0, 0, 0.4106], ["Co", "1d", 0.5, 0.5, 0.5], ["Au", "2h", 0.5, 0.5, 0.1027], ["Au", "2h", 0.5, 0.5, 0.3079]], "relaxed_in": "r²SCAN", "before_relaxation": {"source": "a calculated one from the Alexandria database", "space_group": "P4/mmm", "cell": {"a": 3.346, "c": 16.865}, "sites": [["Sc", "1a", 0, 0, 0], ["Sc", "2g", 0, 0, 0.2061], ["Sc", "2g", 0, 0, 0.4112], ["Co", "1d", 0.5, 0.5, 0.5], ["Au", "2h", 0.5, 0.5, 0.1022], ["Au", "2h", 0.5, 0.5, 0.3083]]}}, "values": {"formation_energy_eV_per_atom": -0.747, "energy_above_hull_meV_per_atom": 11, "cohesive_energy_eV_per_atom": 4.6, "band_gap_eV": 0.0, "states_at_fermi_level_per_eV_per_atom": 0.59, "unenhanced_sommerfeld_coefficient_mJ_per_K2_per_mol_of_atoms": 1.39, "density_g_per_cm3": 9.53, "volume_Å3_per_atom": 18.67, "magnetic_order": "antiferromagnetic", "kind_of_order_is_decided_in_this_method": true, "net_moment_μB_per_formula_unit": 0.0, "formation_energy_with_spin_orbit_eV_per_atom": -0.775, "band_gap_with_spin_orbit_eV": 0.0, "states_at_fermi_level_with_spin_orbit_per_eV_per_atom": 0.59, "dimensions_of_bonding": 3, "is_polar": false, "nearest_neighbours_Å": {"Sc–Co": 2.79, "Sc–Au": 2.92}, "neighbours": {"Sc1": "8 Au at 2.92 Å and 6 Sc (4 at 3.33 and 2 at 3.47 Å)", "Sc2": "8 Au at 2.92 Å and 6 Sc (4 at 3.33 and 2 at 3.47 Å)", "Sc3": "4 Co at 2.79 Å, 4 Au at 2.92 Å and 6 Sc (1 at 3.02, 4 at 3.33 and 1 at 3.47 Å)", "Co": "8 Sc at 2.79 Å and 2 Au at 3.24 Å", "Au1": "8 Sc at 2.92 Å and 4 Au at 3.33 Å", "Au2": "8 Sc at 2.92 Å, 1 Co at 3.24 Å and 4 Au at 3.33 Å"}, "shortest_distances_of_other_pairs_Å": {"Co–Co": 3.33}, "lowest_mixture_of_other_formulas": [{"formula": "ScAu", "space_group": "Cmcm", "share_of_atoms": 0.6, "formation_energy_eV_per_atom": -0.86, "structure_is_by_analogy": true}, {"formula": "Sc2CoAu", "space_group": "P4/mmm", "share_of_atoms": 0.4, "formation_energy_eV_per_atom": -0.604, "structure_is_from": "Alexandria"}], "energy_above_that_mixture_meV_per_atom": 11}, "notes_on_the_results": {"notes": ["The ScAu in the mixture lies 5 meV per atom below a measured form, which is in space group Pm-3m (COD 1510291)."]}, "run_times": {"relaxation_and_ground_state": ["The learned potential PET-OMat, first guess at the structure, which DFT may not use (10 atoms): 10 s on 4 vCPUs (AMD EPYC).", "Our DFT code, r²SCAN single point, 4 runs (10 atoms): from 14 s (50 k-points, spin-polarised) to 25 s (288 k-points, spin-polarised, light settings) on 4 vCPUs (AMD EPYC), summing to 77 s.", "Our DFT code, r²SCAN single point, 11 runs (spin-polarised): from 12 s (10 atoms, 576 k-points, light settings) to 71 s (40 atoms, 108 k-points, light settings) on 16 vCPUs (AMD EPYC), summing to 5.7 min.", "Our DFT code, r²SCAN relaxation, 2 runs (spin-polarised): 21 s (10 atoms, 256 k-points, 7 steps) and 62 s (20 atoms, 242 k-points, 4 steps) on 16 vCPUs (AMD EPYC).", "Our DFT code, r²SCAN single point with band energies (20 atoms, 242 k-points, bands at 108 k-points, spin-polarised): 62 s on 16 vCPUs (AMD EPYC).", "Our DFT code, r²SCAN single point with density of states (20 atoms, 81 k-points, 648-point k-mesh for the density of states, spin-polarised): 33 s on 16 vCPUs (AMD EPYC).", "Our DFT code, r²SCAN+SOC single point with density of states (20 atoms, 81 k-points, 648-point k-mesh for the density of states): 2.5 min on 16 vCPUs (AMD EPYC).", "Together these used 3.0 vCPU-hours."]}}